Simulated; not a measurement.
{"formula": "LaAu6Ga4", "space_group": "P-6m2", "property": "Mössbauer parameters", "of": {"nucleus": "197Au"}, "method": {"name": "r²SCAN", "program": "dft", "known_error": "Those of linear gold(I) were 11 to 38% too small, and those of square-planar gold(III) up to 1.9 mm/s off, most of all where the measured one is near zero."}, "notes": ["Spin–orbit coupling is left out, which can move the gradients at and beside Au. In our tests it moved some heavy elements' by next to nothing, and Bi's in Bi₂Se₃ by over half.", "The line was fitted to shifts from −1.47 to +2.45 mm/s, so one outside that range may be further off."], "caution": "Some of these results are doubtful; see the notes after them.", "values": {"sites": {"Au1": {"isomer_shift_mm_per_s": null, "quadrupole_splitting_mm_per_s": 0.57, "Vzz_1e21_V_per_m2": 5.34, "asymmetry": 0.3, "Vzz_axis": "along c"}, "Au2": {"isomer_shift_mm_per_s": null, "quadrupole_splitting_mm_per_s": -1.21, "Vzz_1e21_V_per_m2": -11.2, "asymmetry": 0.29, "Vzz_axis": "at right angles to c"}}}, "structure": {"cell": {"a": 7.422, "c": 4.309}, "sites": [["La", "1a", 0, 0, 0], ["Au", "3j", 0.5359, 0.4641, 0], ["Au", "3k", 0.1972, 0.8028, 0.5], ["Ga", "1c", "1/3", "2/3", 0], ["Ga", "3k", 0.7998, 0.2002, 0.5]], "relaxed_in": "r²SCAN", "starting_structure": "a calculated one from the Alexandria database"}, "ground_state": {"method": "r²SCAN", "program": "dft", "energy_above_hull_meV_per_atom": 9, "magnetic_order": "none"}, "notes_on_the_results": {"notes": ["The parameters are for atoms at rest. Velocities are for the γ ray of 77.3 keV. The splitting has the sign of eQVzz, for the ground level's tabulated quadrupole moment Q of +547 mb (Stone, IAEA, INDC(NDS)-0833, 2021). A site's number counts its element's sites in the structure's order.", "At Au1 the isomer shift comes out as +1.82 mm/s.", "At Au2 the isomer shift comes out as +2.66 mm/s.", "At Au2, a coarser mesh of k-points changes the quadrupole splitting by 0.08 mm/s.", "By Löwdin's projections in the DFT code, Au1's d orbitals hold 9.62 electrons, and dxy + dx²−y² − (dxz + dyz)/2 − dz² is +0.03, with z along the axis of Vzz; Au2's d orbitals hold 9.62 electrons, and dxy + dx²−y² − (dxz + dyz)/2 − dz² is +0.03, with z along the axis of Vzz. These counts move charge from anions to cations, so they compare only between sites with like neighbours, and to about 0.03 electron. A positive imbalance makes Vzz more positive, but uneven p orbitals, which aren't counted, often outweigh it.", "The isomer shift is against a source in Pt, from the density at the nucleus by a straight line that is fitted to the measured shifts of 12 sites. It misses those by nearly a fifth of their range, so the shift isn't given as a value."]}, "run_times": {"this_property": ["r²SCAN single point with electric field gradients (11 atoms, 1,215 k-points): 40 s on 4 vCPUs (Intel Xeon).", "r²SCAN single point with electric field gradients on a coarser k-mesh as a check (11 atoms, 588 k-points): 2.0 min on 4 vCPUs (Intel Xeon).", "r²SCAN single point (11 atoms, 588 k-points): 52 s on 4 vCPUs (AMD EPYC).", "Together these used 14 vCPU-minutes."]}}